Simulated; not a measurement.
{"formula": "C6H11O5N", "space_group": "P1", "property": "band gap", "method": {"name": "HSE06, without phonons or spin–orbit coupling, but for the values that name the coupling", "program": "dft", "known_error": "In our tests on crystals of molecules or rare-gas atoms, HSE06's gap was 2 to 4.6 eV narrower than our G₀W₀'s and 3.8 narrower than one measured band gap, though 0.3 above one edge of absorption."}, "notes": ["Coordinates of k are in the reciprocal axes of the conventional cell."], "values": {"band_gap_eV": 6.61, "gap_type": "indirect", "valence_top_at": "zone-boundary point k = (0.5, 0, −0.5)", "conduction_bottom_at": "zone-boundary point k = (0, 0.5, 0)", "least_direct_gap_eV": 6.74, "least_direct_gap_at": "zone-boundary point k = (0, 0.5, −0.5)", "band_gap_with_spin_orbit_eV": 6.61}, "structure": {"cell": {"a": 5.387, "b": 5.767, "c": 6.48, "alpha": 103.04, "beta": 104.6, "gamma": 103.73}, "sites": [["C", "1a", 0, 0, 0], ["C", "1a", 0.0159, 0.7896, 0.1052], ["C", "1a", 0.0889, 0.9239, 0.3574], ["C", "1a", 0.2344, 0.201, 0.3931], ["C", "1a", 0.5213, 0.2959, 0.5507], ["C", "1a", 0.7272, 0.0466, 0.9826], ["H", "1a", 0.0265, 0.9624, 0.8353], ["H", "1a", 0.1137, 0.3127, 0.451], ["H", "1a", 0.1988, 0.3868, 0.1423], ["H", "1a", 0.2226, 0.8413, 0.4537], ["H", "1a", 0.3107, 0.7489, 0.9755], ["H", "1a", 0.4104, 0.2189, 0.1358], ["H", "1a", 0.5149, 0.2795, 0.7146], ["H", "1a", 0.5901, 0.6603, 0.6689], ["H", "1a", 0.6389, 0.1808, 0.4925], ["H", "1a", 0.7812, 0.7469, 0.4334], ["H", "1a", 0.8206, 0.6445, 0.0468], ["O", "1a", 0.2135, 0.6768, 0.0677], ["O", "1a", 0.5215, 0.8699, 0.847], ["O", "1a", 0.6507, 0.5468, 0.5672], ["O", "1a", 0.7238, 0.2475, 0.1015], ["O", "1a", 0.8572, 0.9141, 0.4224], ["N", "1a", 0.2261, 0.2204, 0.1629]], "relaxed_in": "r²SCAN+rVV10", "starting_structure": "a measured one from the Crystallography Open Database"}, "ground_state": {"method": "r²SCAN+rVV10", "program": "dft", "energy_above_hull_meV_per_atom": 180, "band_gap_eV": 5.29, "magnetic_order": "none"}, "notes_on_the_results": {"notes": ["Spin–orbit coupling doesn't change the gap in r²SCAN on this structure, and so is taken not to change HSE06's."]}, "run_times": {"this_property": ["HSE06 single point with band energies (23 atoms, 36 k-points, bands at 7 k-points): 16 s on 16 vCPUs (AMD EPYC).", "r²SCAN single point (23 atoms, 60 k-points): 12 s on 4 vCPUs (AMD EPYC).", "r²SCAN single point (23 atoms, 245 k-points): 7 s on 16 vCPUs (AMD EPYC).", "r²SCAN single point with band energies, 3 runs (23 atoms, 60 k-points): from 7 s (bands at 15 k-points) to 21 s (bands at 204 k-points) on 16 vCPUs (AMD EPYC), summing to 37 s.", "r²SCAN+SOC single point with band energies (23 atoms, 60 k-points, with a search for the band edges over many further k-points): 29 s on 16 vCPUs (Intel Xeon).", "Together these used 25 vCPU-minutes.", "Of these, the runs added for a study of the band edges with spin–orbit coupling (methods run: r²SCAN, r²SCAN+SOC) used 20 vCPU-minutes.", "A calculation may also rest on runs that weren't added for it."]}}